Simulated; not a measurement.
{"formula": "La2GaTe", "space_group": "Cmcm", "property": "magnetic ground state among collinear orders", "method": {"name": "r²SCAN+rVV10", "program": "dft", "known_error": "On metals with no moment on V to Ni or in an f shell in our tests, it told rightly whether a magnet has a net moment or is an antiferromagnet in 4 of 7, gave moments to 7 of 18 that have no magnetic order, and made weak magnets' moments several times too large. Its competing phases and elements may have used any of our builds. Put on one zero, their energies agreed within 0.13 meV per atom in nine of ten, but about one magnetic run in fifty ended in another state."}, "notes": ["The moments are spins alone, and a site's is that within a sphere whose radius is about 0.4 of its atom's shortest bond.", "A label such as La1 counts that element's sites, in the structure's order.", "The values leave out spin–orbit coupling."], "caution": "Some of these results are doubtful; see the notes after them.", "values": {"magnetic_order": "antiferromagnetic", "kind_of_order_is_decided_in_this_method": true, "net_moment_μB_per_formula_unit": 0.0, "site_moments_μB": {"La1": [0.11, -0.11], "La2": [0.12, -0.12]}, "list_of_orders": [{"order": "the ground state's order", "energy_meV_per_magnetic_atom": -6.8}, {"order": "parallel spins", "energy_meV_per_magnetic_atom": 0}]}, "structure": {"cell": {"a": 4.613, "b": 24.48, "c": 4.402}, "sites": [["La", "4c", 0, 0.0615, 0.25], ["La", "4c", 0, 0.3281, 0.25], ["Ga", "4c", 0, 0.4654, 0.25], ["Te", "4c", 0, 0.1935, 0.25]], "relaxed_in": "r²SCAN+rVV10", "starting_structure": "a calculated one from the Alexandria database"}, "ground_state": {"method": "r²SCAN+rVV10", "program": "dft", "energy_above_hull_meV_per_atom": 36}, "notes_on_the_results": {"notes": ["By their coarse meshes of k-points, the list's energies can be several meV off.", "Spins are parallel out to 4.61 Å, and opposed in all of the La2–La2 pairs at 4.98 Å and in none of the La1–La1 pairs at 5.93 Å. The pairs that Te bridges at over 140° are La–Te–La at 6.38 Å (161°), all parallel; and La–Te–La at 6.53 Å (180°), all opposed. Only some starts reach its moments, and DFT often gives such a metal moments that the real one lacks, so this one's may not be real.", "This is the lowest state found from seven collinear starts. The list's distances and energies, per La, are from rougher runs with fewer k-points, on the structure relaxed from parallel spins. With the two compared states relaxed and with the full k-points, this state lies 6.4 meV per La below parallel spins."]}}